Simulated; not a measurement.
{"formula": "SrIrZnGa2", "space_group": "P4/mmm", "property": "Mössbauer parameters", "of": {"nucleus": "193Ir"}, "method": {"name": "r²SCAN", "program": "dft", "known_error": "These runs use the DFT code's usual PAW data, as the ground state did."}, "notes": ["The hyperfine field rests on the calculated magnetic order, leaves out its orbital and dipolar parts, which can be as large, and isn't given as a value. It has hardly been tested at this nucleus, and may be several times off.", "Spin–orbit coupling is left out, which can move the gradients at and beside Ir. In our tests it moved some heavy elements' by next to nothing, and Bi's in Bi₂Se₃ by over half.", "The gradients are those of the magnetic state, whose order, uneven filling of the orbitals or slight distortion can give a site a gradient or an asymmetry that the structure's symmetry forbids."], "caution": "The crystal's structure or ground state is in some doubt; see the notes after the results.", "structure": {"cell": {"a": 4.771, "c": 4.865}, "sites": [["Sr", "1a", 0, 0, 0], ["Ir", "1d", 0.5, 0.5, 0.5], ["Zn", "1c", 0.5, 0.5, 0], ["Ga", "2e", 0, 0.5, 0.5]], "relaxed_in": "r²SCAN", "starting_structure": "a calculated one from the Alexandria database"}, "values": {"sites": {"Ir": {"isomer_shift_mm_per_s": 0.45, "quadrupole_splitting_mm_per_s": 0.13, "Vzz_1e21_V_per_m2": 0.83, "asymmetry": 0, "Vzz_axis": "along c (towards a neighbouring Zn)", "contact_hyperfine_field_T": null}}}, "ground_state": {"method": "r²SCAN", "program": "dft", "energy_above_hull_meV_per_atom": 87, "magnetic_order": "ferromagnetic", "kind_of_order_is_decided_in_this_method": false}, "notes_on_the_results": {"notes": ["The parameters are for atoms at rest. Velocities are for the γ ray of 73 keV. The splitting has the sign of eQVzz, for the ground level's tabulated quadrupole moment Q of +751 mb (Stone, IAEA, INDC(NDS)-0833, 2021).", "At Ir, a coarser mesh of k-points changes the quadrupole splitting by 0.02 mm/s.", "At Ir the calculation gives a contact hyperfine field of −4.0 T, counted as positive along the crystal's net spin moment.", "By Löwdin's projections in the DFT code, Ir's d orbitals hold 8.20 electrons, and dxy + dx²−y² − (dxz + dyz)/2 − dz² is −0.18, with z along the axis of Vzz. These counts move charge from anions to cations, so they compare only between sites with like neighbours, and to about 0.03 electron. A positive imbalance makes Vzz more positive, but uneven p orbitals, which aren't counted, often outweigh it.", "The isomer shift is against Ir metal, from the density at the nucleus by a straight line that is fitted to the measured shifts of 7 sites. So few sites make the known error itself unsure, and five of them are complex ions, which we calculated in salts of our own choice.", "The remaining notes are on the crystal's structure and ground state.", "DFT often gives a metal weak moments that the real one lacks, so this one's may not be real."]}, "run_times": {"this_property": ["r²SCAN single point with electric field gradients (5 atoms, 3,456 k-points, spin-polarised): 1.9 min on 4 vCPUs (Intel Xeon).", "r²SCAN single point with electric field gradients on a coarser k-mesh as a check (5 atoms, 1,694 k-points, spin-polarised): 90 s on 4 vCPUs (Intel Xeon).", "r²SCAN single point (5 atoms, 768 k-points, spin-polarised): 32 s on 4 vCPUs (AMD EPYC).", "Together these used 16 vCPU-minutes."]}}